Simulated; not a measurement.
{"formula": "MnPt3Te8", "space_group": "R-3m", "property": "one free layer's structure and bands, and the energy to peel it off the crystal", "method": {"name": "r²SCAN+rVV10", "program": "dft", "known_error": "Layers with moments or a Hubbard U are all but untested against measurement, and in our tests of r²SCAN+rVV10 on others its exfoliation energies lay within the wide scatter of measurements for three crystals and 35% under the one measurement for a fourth, and of gapless layers only graphene has been compared, whose work function it put 0.3 eV too low."}, "notes": ["The layer's values leave out spin–orbit coupling.", "The free layer keeps the order of spins that it has within the crystal, and no other was tried.", "r²SCAN can give a metal moments that the real one lacks, so the layer's may be false, and so may the bands that it has with them.", "The shortest contact between the crystal's layers is Te–Te.", "The layer was relaxed with about 14 Å of vacuum between its images, keeping its symmetry, and wasn't tested for distortions or unstable vibrations. Its cell is converged to about 0.3% by its stress, with any steps made between relaxations in fixed cells.", "The space group and the ground state are the bulk crystal's, as are the sizes of the errors in the later notes, though their warnings about the method hold for the layer too.", "The remaining notes are on the crystal's structure and ground state.", "r²SCAN+rVV10 can give a metal moments that are too large, or that the real one lacks, and can choose the wrong order."], "caution": "Some of these results are doubtful; see the notes after them.", "values": {"exfoliation_energy_meV_per_Å2": 22.8, "exfoliation_energy_meV_per_atom": 103, "exfoliation_energy_from_a_better_stacking_meV_per_Å2": 26.9, "layer_band_gap_eV": 0.0, "layer_gap_of_one_spin_eV": 0.25, "layer_work_function_eV": 4.76, "layer_magnetic_order": "ferromagnetic", "layer_net_moment_μB_per_formula_unit": 3.0, "layer_thickness_between_outermost_nuclei_Å": 2.89, "layer_strain_when_freed_percent": -0.5, "layer_spacing_in_the_crystal_Å": 6.04, "shortest_contact_between_layers_Å": 3.87}, "structure": {"free_layer": {"layer_group_in_its_standard_setting": "p-3m1", "cell": {"a": 7.871, "b": 7.871, "gamma": 120.0}, "columns": ["element", "x", "y", "height_Å", "moment_within_its_sphere_μB"], "atoms": [["Mn", 0.0, 0.0, 0.0, 3.5], ["Pt", 0.0, 0.5, 0.0, 0.01], ["Pt", 0.5, 0.0, 0.0, 0.01], ["Pt", 0.5, 0.5, 0.0, 0.01], ["Te", 0.3353, 0.1677, -1.446, -0.07], ["Te", 0.8323, 0.1677, -1.446, -0.07], ["Te", 0.8323, 0.6646, -1.446, -0.07], ["Te", 0.3333, 0.6667, -1.413, 0.0], ["Te", 0.6667, 0.3333, 1.413, 0.0], ["Te", 0.1677, 0.3353, 1.446, -0.07], ["Te", 0.1677, 0.8323, 1.446, -0.07], ["Te", 0.6646, 0.8323, 1.446, -0.07]], "relaxed_in": "r²SCAN+rVV10"}, "bulk_crystal": {"cell": {"a": 7.913, "c": 18.112}, "sites": [["Mn", "3a", 0, 0, 0], ["Pt", "9e", 0.5, 0, 0], ["Te", "6c", 0, 0, 0.2562], ["Te", "18h", 0.1646, 0.8354, 0.5869]], "relaxed_in": "r²SCAN+rVV10", "starting_structure": "a calculated one from the Alexandria database"}}, "ground_state": {"method": "r²SCAN+rVV10", "program": "dft", "energy_above_hull_meV_per_atom": 42, "magnetic_order": "ferromagnetic"}, "notes_on_the_results": {"notes": ["By an estimate from runs of rigid layers, the crystal would gain 4.1 meV/Å² by sliding its layers to another stacking.", "The layer's bands touch or nearly do, so in this method any gap is under 0.05 eV.", "Those are one spin's bands, and the other spin has a gap.", "The remaining notes are on the crystal's structure and ground state.", "The crystal's relaxation began in space group C2/m with 12 atoms in the primitive cell, and ended within 0.03 Å of the higher symmetry of space group R-3m.", "Spin–orbit coupling takes the ground state's density of states at the Fermi level from 0.27 to 0.32 per eV per atom."]}, "run_times": {"this_property": ["r²SCAN+rVV10 single point, 11 runs (12 atoms, spin-polarised): from 15 s (49 k-points, cell with vacuum) to 2.4 min (539 k-points) on 16 vCPUs, summing to 15 min.", "r²SCAN+rVV10 single point (12 atoms, 16 k-points, spin-polarised, cell with vacuum): 32 s on 4 vCPUs (Intel Xeon).", "r²SCAN+rVV10 relaxation in a fixed cell, 3 runs (12 atoms, 49 k-points, spin-polarised, cell with vacuum): from 17 s (4 steps) to 23 s (5 steps) on 16 vCPUs (Intel Xeon), summing to 63 s.", "r²SCAN+rVV10 single point with band energies, 5 runs (12 atoms, 16 k-points, spin-polarised, cell with vacuum): from 16 s (bands at 22 k-points) to 49 s (bands at 21 k-points) on 16 vCPUs, summing to 2.8 min.", "Together these used 5.2 vCPU-hours."]}}